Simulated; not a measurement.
{"formula": "ZrMn6GaGe5", "space_group": "P-6m2", "property": "orbital make-up of the electronic states", "method": {"name": "r²SCAN, with Löwdin's projections of the states", "program": "our DFT code", "known_error": "In our tests on 61 crystals, our DFT code and VASP agreed within 0.05 eV on a centre and 1 point on a share nine times in ten, but another choice of orbitals often changes a share by 10 to 60% of itself, and typically moves a centre by 0.1 eV, or by 0.3 for an early metal's d and 0.7 for a metal's p."}, "notes": ["Our DFT code projects the states on free atoms' orbitals, made orthogonal by Löwdin's method, and our own script averages over energy, so counts and shares are approximate.", "A shell's centre is the mean energy of the middle 80% of its filled states, over all its element's atoms, and its marks are the means around their 10% and 90% points. Its count includes its share of the bonds, so a formally empty shell has one too.", "Energies are from the Fermi level, and states are counted down to −12 eV, or −17 for Zr 4d, Ga 4s, Ga 4p, Ge 4s and Ge 4p. A shell may have gaps between its marks, so its centre is a mean and needn't be a level. Weight in a distant band can pull a mark far out, and the centre too.", "Densities of states are of both spins, and are converged to about 5%, except beside narrow peaks and in dips. Those at the Fermi level are averaged over about 0.1 eV, so beside a steep edge they take in its tail.", "The rest of the states lies in shells that aren't named, such as most elements' outer s, or in no orbital, as between the atoms. Most metals' empty p shells aren't projected on, so their neighbours' counts and shares take in part of that weight.", "The remaining notes are on the crystal's structure and ground state.", "r²SCAN can give a metal moments that are too large, or that the real one lacks, and can choose the wrong order."], "values": {"filled_shells": {"Zr 4d": {"electrons_per_atom": 3.2, "centre_eV": -2.39, "lower_mark_eV": -6.9, "upper_mark_eV": -0.4}, "Mn 3d": {"electrons_per_atom": 5.9, "centre_eV": -2.05, "lower_mark_eV": -4.3, "upper_mark_eV": -0.7}, "Ga 4s": {"electrons_per_atom": 1.2, "centre_eV": -7.03, "lower_mark_eV": -9.5, "upper_mark_eV": -3.1}, "Ga 4p": {"electrons_per_atom": 2.5, "centre_eV": -3.17, "lower_mark_eV": -7.6, "upper_mark_eV": -0.8}, "Ge 4s": {"electrons_per_atom": 1.4, "centre_eV": -8.87, "lower_mark_eV": -11.4, "upper_mark_eV": -4.0}, "Ge 4p": {"electrons_per_atom": 2.9, "centre_eV": -3.58, "lower_mark_eV": -7.6, "upper_mark_eV": -1.1}}, "states_at_the_fermi_level_per_eV_per_atom": 0.23, "mean_states_per_eV_per_atom_in_ranges_from_the_fermi_level": {"−1.5 to 0 eV": 0.96, "−0.3 to 0 eV": 0.36, "0 to 0.3 eV": 0.27, "0 to 1.5 eV": 0.49}, "shares_at_the_fermi_level_percent": {"Mn 3d": 63, "Ge 4p": 14, "Zr 4d": 14, "Ga 4p": 3, "Ge 4s": 1, "the rest": 5}, "states_at_the_fermi_level_per_eV_per_atom_of_its_element": {"Zr 4d": 0.42, "Mn 3d": 0.32, "Ga 4s": 0.01, "Ga 4p": 0.098, "Ge 4s": 0.005, "Ge 4p": 0.085}}, "structure": {"cell": {"a": 5.114, "c": 8.154}, "sites": [["Zr", "1a", 0, 0, 0], ["Mn", "6n", 0.5002, 0.4998, 0.2515], ["Ga", "1c", "1/3", "2/3", 0], ["Ge", "1d", "1/3", "2/3", 0.5], ["Ge", "1e", "2/3", "1/3", 0], ["Ge", "1f", "2/3", "1/3", 0.5], ["Ge", "2g", 0, 0, 0.3384]], "relaxed_in": "r²SCAN", "starting_structure": "a calculated one, made by putting other elements into a structure from the Materials Project or the Crystallography Open Database and relaxing it with the learned potential PET-OMat"}, "ground_state": {"method": "r²SCAN", "program": "our DFT code", "energy_above_hull_meV_per_atom": 27, "magnetic_order": "antiferromagnetic"}, "notes_on_the_results": {"notes": ["Within 1.5 eV of the Fermi level the density of states, per eV and atom and averaged over about 0.1 eV, is highest (1.51) at −0.95 eV. Within 1.5 eV of the Fermi level it is lowest (0.23) at the Fermi level.", "The remaining notes are on the crystal's structure and ground state.", "Another structure of this formula, one built by analogy with a form of ScMn₆GaGe₅, in space group P-6m2 too but with its atoms arranged differently, lies 15 meV per atom below the crystal."]}, "run_times": {"this_property": ["Our DFT code, r²SCAN single point with density of states (26 atoms, 192 k-points, 900-point k-mesh for the density of states, spin-polarised): 2.6 min on 16 vCPUs (Intel Xeon)."]}}